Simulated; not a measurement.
{"formula": "VNi2", "space_group": "Immm", "property": "Raman spectrum", "method": {"name": "harmonic modes at Γ, from force constants by perturbation theory in r²SCAN", "program": "The DFT code, with our own scripts for the modes and their symmetries", "known_error": "In our tests on 8 metals, half of 23 measured Raman lines were met within 2.1%, but three were 13 to 15% off."}, "notes": ["The lines' areas aren't calculated.", "The k-points can move a metal's low modes far: in our tests a denser mesh raised one by half in one metal, and made a large imaginary one real in another."], "caution": "Some of these results are doubtful; see the notes after them.", "values": {"lines_allowed_by_symmetry": 3, "strongest_line_cm-1": null, "strongest_line_percent_of_area": null, "strongest_line_efficiency_1e-9_per_cm_per_sr": null, "total_efficiency_1e-9_per_cm_per_sr": null, "lines": [{"frequency_cm-1": 190, "symmetry": "B2g", "kinetic_energy_and_motion": "Ni 100%"}, {"frequency_cm-1": 261, "symmetry": "B3g", "kinetic_energy_and_motion": "Ni 100%"}, {"frequency_cm-1": 263, "symmetry": "Ag", "kinetic_energy_and_motion": "Ni 100%"}], "optical_modes_by_where_symmetry_allows_them": {"Raman": "Ag + B2g + B3g", "infrared": "B1u + B2u + B3u"}}, "structure": {"cell": {"a": 2.501, "b": 3.534, "c": 7.535}, "sites": [["V", "2a", 0, 0, 0], ["Ni", "4i", 0, 0, 0.3318]], "relaxed_in": "r²SCAN", "starting_structure": "a measured one from the Crystallography Open Database"}, "ground_state": {"method": "r²SCAN", "program": "dft", "energy_above_hull_meV_per_atom": 0, "magnetic_order": "none"}, "notes_on_the_results": {"notes": ["In r²SCAN the crystal has no gap, so any laser would be in resonance.", "A separate calculation of its harmonic spectrum, by frozen waves, found no imaginary mode at its own wavevectors."]}, "run_times": {"this_property": ["r²SCAN DFPT Γ-point phonons with their ground state (3 atoms, 6,561 k-points): 6.1 min on 16 vCPUs (AMD EPYC)."]}}